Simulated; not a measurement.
{"formula": "CaPt6B3", "space_group": "Cm", "property": "electric field gradients and quadrupole couplings", "method": {"name": "r²SCAN", "program": "dft", "known_error": "These runs use's own PAW data, which differ from the ground state's."}, "notes": ["The gradients are for atoms at rest. Vzz is the tensor's principal value of largest size. A coupling is the size of eQVzz/h, for the isotope's tabulated quadrupole moment Q (Stone, IAEA, INDC(NDS)-0833, 2021). A site's number counts its element's sites in the structure's order.", "Spin–orbit coupling is left out, which can move the gradients at and beside Pt. In our tests it moved some heavy elements' by next to nothing, and Bi's in Bi₂Se₃ by over half."], "caution": "Some of these results are doubtful; see the notes after them.", "values": {"sites": {"Ca": {"Vzz_1e21_V_per_m2": 1.74, "asymmetry": 0.47, "isotope": "43Ca", "quadrupole_coupling_size_MHz": 1.72, "highest_NQR_line_MHz": 0.36}, "Pt1": {"Vzz_1e21_V_per_m2": 21.5, "asymmetry": 0.35, "Vzz_axis": "at 48° to its shortest bond (to B)"}, "Pt2": {"Vzz_1e21_V_per_m2": -19.6, "asymmetry": 0.17, "Vzz_axis": "at 51° to its shortest bond (to B)"}, "Pt3": {"Vzz_1e21_V_per_m2": 19.6, "asymmetry": 0.36, "Vzz_axis": "at 75° to its shortest bond (to B)"}, "Pt4": {"Vzz_1e21_V_per_m2": -19.2, "asymmetry": 0.5, "Vzz_axis": "at 68° to its shortest bond (to B)"}, "B1": {"Vzz_1e21_V_per_m2": 0.75, "asymmetry": 0.59, "isotope": "11B", "quadrupole_coupling_size_MHz": 0.734, "highest_NQR_line_MHz": 0.387}, "B2": {"Vzz_1e21_V_per_m2": 0.24, "asymmetry": 0.65, "isotope": "11B", "quadrupole_coupling_size_MHz": 0.231, "highest_NQR_line_MHz": 0.123}}}, "structure": {"cell": {"a": 5.673, "b": 9.642, "c": 5.497, "beta": 108.68}, "sites": [["Ca", "2a", 0, 0, 0], ["Pt", "2a", 0.4591, 0, 0.8991], ["Pt", "2a", 0.5161, 0, 0.4263], ["Pt", "4b", 0.2302, 0.2536, 0.9199], ["Pt", "4b", 0.4575, 0.3169, 0.4446], ["B", "2a", 0.1785, 0, 0.526], ["B", "4b", 0.0663, 0.3292, 0.2002]], "relaxed_in": "r²SCAN", "starting_structure": "a calculated one from the Alexandria database"}, "ground_state": {"method": "r²SCAN", "program": "dft", "energy_above_hull_meV_per_atom": 100, "magnetic_order": "none"}, "notes_on_the_results": {"notes": ["By Löwdin's projections in the DFT code, Pt1's d orbitals hold 8.86 electrons, and dxy + dx²−y² − (dxz + dyz)/2 − dz² is −0.15, with z along the axis of Vzz; Pt2's d orbitals hold 8.82 electrons, and dxy + dx²−y² − (dxz + dyz)/2 − dz² is +0.14, with z along the axis of Vzz; Pt3's d orbitals hold 8.93 electrons, and dxy + dx²−y² − (dxz + dyz)/2 − dz² is −0.24, with z along the axis of Vzz. These counts move charge from anions to cations, so they compare only between sites with like neighbours, and to about 0.03 electron. A positive imbalance makes Vzz more positive, but uneven p orbitals, which aren't counted, often outweigh it.", "The gradient at Pt1, Pt2, Pt3 and Pt4 is what is left of large parts that cancel.", "At Ca, B1 and B2, a coarser mesh of k-points may change the gradient by up to a quarter, or by 0.04 × 10²¹ V/m² where it is small.", "We haven't compared a gradient at Pt1, Pt2, Pt3 and Pt4 with measurement, so the known error doesn't cover it."]}, "run_times": {"this_property": ["r²SCAN single point with electric field gradients (10 atoms, 3,000 k-points): 3.5 min on 16 vCPUs (Intel Xeon).", "r²SCAN single point with electric field gradients on a coarser k-mesh as a check (10 atoms, 1,452 k-points): 2.4 min on 4 vCPUs (Intel Xeon).", "r²SCAN single point (10 atoms, 600 k-points): 24 s on 16 vCPUs (Intel Xeon).", "Together these used 72 vCPU-minutes."]}}